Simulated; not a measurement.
{"formula": "ZrNBr", "space_group": "R-3m", "property": "point defect", "of": {"defect": "N on Br's site"}, "method": {"name": "r²SCAN+rVV10 supercell at one k-point, searched from several starting structures in PBEsol, relaxed in VASP, given its energies by single points in our DFT code, corrected for its size, and set against HSE06's band edges", "program": "VASP 6.6.1 for the supercells' structures, with our DFT code for their energies, our DFT code for the band edges and the permittivity, and pydefect 0.10.1 for the correction", "known_error": "This sort of defect wasn't checked systematically, but donors' levels deeper than 0.1 eV were 0.4 eV from measured ones on average, and anion vacancies' 0.6 eV; formation energies were 0.5 eV off for Schottky and Frenkel pairs, nearly all in halides, and a like calculation of neutral oxygen vacancies was 0.8 eV off. All those tests but the oxygen vacancies' had VASP's energies for the supercells, and not our DFT code's. The cells weren't relaxed again in our DFT code, which would usually change the energies only slightly."}, "notes": ["Charges from +2 to −2 were calculated, in a supercell of 48 atoms whose images lie 9.6 Å apart. There, at one mean-value k-point, away from Γ, VASP relaxed 16 defect structures with PBEsol, and then, with r²SCAN+rVV10, the best at each charge that the defect held. A relaxation stops, often at its first step in the second functional, once it is predicted to gain under 4 meV more in the first or 8 meV in the second, and that gain is counted. One that runs out of steps may have up to 50 meV left. The size correction (after Kumagai and Oba) uses a static permittivity of 5.9 to 14.4 by axis.", "Br₂ and N₂ are taken as no richer than at 1000 K and 1 bar, and all else is at 0 K.", "Only the nearest neighbours are listed, so longer bonds may be left out.", "The remaining notes are on the crystal's structure and ground state.", "The gap in r²SCAN+rVV10 is typically 20 to 30% too narrow, by our tests."], "caution": "Some of these results are doubtful; see the notes after them.", "structure": {"cell": {"a": 3.641, "c": 29.342}, "sites": [["Zr", "6c", 0, 0, 0.1224], ["N", "6c", 0, 0, 0.1961], ["Br", "6c", 0, 0, 0.3884]], "relaxed_in": "r²SCAN+rVV10", "starting_structure": "a calculated one from the Materials Project"}, "values": {"host_band_gap_eV": 2.37, "stable_charges": null, "transition_levels": [{"charges": "+2/+1", "above_valence_band_eV": 0.58, "below_conduction_band_eV": 1.78}, {"charges": "+1/0", "above_valence_band_eV": null, "below_conduction_band_eV": null}, {"charges": "0/-2", "above_valence_band_eV": null, "below_conduction_band_eV": null}], "formation_energy_with_fermi_level_at_valence_band_top_eV": {"+2": 1.54, "+1": 2.13, "0": null, "-2": 5.33}, "formation_energy_with_fermi_level_in_mid_gap_eV": null, "growth_for_these_energies": {"favours_the_defect": "most", "chemical_potentials_from_elements_at_0_K_eV": {"N": -1.03, "Br": -1.76}, "in_equilibrium_with": ["N₂ gas at 1000 K and 1 bar", "solid ZrN from our own calculations"]}, "opposite_growth": {"chemical_potentials_from_elements_at_0_K_eV": {"N": -3.01, "Br": -1.76}, "in_equilibrium_with": ["solid ZrN from our own calculations", "solid ZrBr₃"], "adds_to_formation_energy_eV": 1.97}, "unpaired_electrons": {"+2": 0, "+1": 1, "0": 0, "-2": 0}}, "ground_state": {"method": "r²SCAN+rVV10", "program": "our DFT code", "energy_above_hull_meV_per_atom": 0, "magnetic_order": "none"}, "notes_on_the_results": {"notes": ["Aligned by the mean electrostatic potential, HSE06's valence-band top lies 0.40 eV below r²SCAN+rVV10's, and its conduction-band bottom 0.24 eV above r²SCAN+rVV10's, whose gap is 1.73 eV with the supercell's settings. Unless it is said below, a deep level stays put while those edges move, so its depth changes by that edge's shift.", "The formation energies and levels are from single points in our DFT code with r²SCAN+rVV10, at the same k-point, on the structures that VASP relaxed: the perfect cell's and the defect's at charges of +2, +1, 0 and −2, and also as the trapped hole distorts it. The elements' energies are our DFT code's too, as the chemical potentials are. The structures, the spins, the orbitals that decide which states count and the relaxation that follows a capture are VASP's. So are r²SCAN's own gap and band edges above.", "At a charge of −2, it has 3 Zr at 2.08 Å and 3 N at 2.68 Å, where Br had 3 Zr at 2.89 Å and 3 N at 3.20 Å, and lies 1.0 Å off the site. At a charge of +1, with one unpaired electron and 56% of the atoms' spin on one N, it has 3 N at 1.43 to 3.03 Å and 2 Zr at 2.12 Å, where Br had 3 Zr at 2.89 Å and 3 N at 3.20 Å (of which 1 Zr is now 3.25 Å away), and lies 1.6 Å off the site. At a charge of +2, it has 3 N at 1.26 to 2.91 Å and 3 Zr at 2.20 to 3.06 Å, where Br had 3 Zr at 2.89 Å and 3 N at 3.20 Å, and lies 1.4 Å off the site.", "At a charge of 0 it or the atoms near it can rearrange, but the best such structure that was found misses being stable by 0.10 eV where it comes nearest: it has 3 N at 1.52 to 3.04 Å and 2 Zr at 2.04 Å, where Br had 3 Zr at 2.89 Å and 3 N at 3.20 Å (of which 1 Zr is now 3.16 Å away), and lies 1.6 Å off the site.", "The following capture's numbers are only for information, and aren't settled, since the energy of one of its two charges isn't. At a charge of +1 the defect can capture an electron from the conduction-band bottom, which frees 1.20 eV. The atoms then move, and give 0.57 eV to phonons, so the emission peaks at 0.63 eV. Of that relaxation, 0.13 eV is the correction for the cell's size, mostly for the ions' polarisation beyond it. The motion and its forces are only those within the cell. By the forces that set off that motion, the phonons' mean energy is 57 meV, and so the Huang–Rhys factor is 9.9. That makes the band 0.43 eV wide at half its height in the cold, and 0.48 eV at 300 K. The two states' parabolas cross 0.17 eV up, which is the classical barrier to capture without light. Any error in HSE06's gap passes into these energies. This capture is at the level (+1/0), 1.17 eV above the valence-band top and 1.20 eV below the conduction-band bottom. That isn't among the levels above, since the state at a charge of 0 misses being stable by 0.10 eV where it comes nearest. In that state, it has 3 N at 1.52 to 3.04 Å and 2 Zr at 2.04 Å, where Br had 3 Zr at 2.89 Å and 3 N at 3.20 Å (of which 1 Zr is now 3.16 Å away), and lies 1.6 Å off the site.", "The closed shell at a charge of 0 came out unstable beside a stable open one, from whose structure it wasn't started. So a lower form or spin of it may have been missed, and its energy and levels aren't settled. That charge may be the lowest in mid-gap, so the energy there isn't settled.", "These numbers aren't settled, and are only for information. The charges that came out stable are +2, +1 and −2. With the Fermi level at the valence-band top, the formation energy came out at 3.30 eV at a charge of 0. Counted from the valence-band top, the runs put the level (+1/−2) at 1.07 eV. In mid-gap the formation energy came out at 2.97 eV.", "With the Fermi level at the valence-band top, the formation energy is 4.91 eV at a charge of −1. By these runs that charge is never stable."]}, "run_times": {"this_property": ["Our DFT code, r²SCAN single point, 2 runs (6 atoms): 6 s (100 k-points) and 9 s (432 k-points) on 4 vCPUs (AMD EPYC).", "Our DFT code, r²SCAN single point with band energies, 2 runs (6 atoms, 100 k-points): 7 s (bands at 33 k-points) and 8 s (bands at 81 k-points) on 4 vCPUs (AMD EPYC).", "Our DFT code, HSE06 single point with band energies (6 atoms, 100 k-points, bands at 1 k-point): 21 s on 16 vCPUs (AMD EPYC).", "Our DFT code, r²SCAN single point with band energies (6 atoms, 169 k-points, bands at 4 k-points): 6 s on 4 vCPUs (AMD EPYC).", "Our DFT code, r²SCAN DFPT Γ-point phonons, permittivity and Born charges with their ground state (6 atoms, 169 k-points, further k-points of its own for the field's response): 14 s on 16 vCPUs (AMD EPYC).", "pydefect, finite-size charge corrections, 21 runs: 2 to 4 s each on 4 vCPUs (AMD EPYC), summing to 52 s.", "Our DFT code, r²SCAN+rVV10 single point, 6 runs (48 atoms, 1 k-point): from 13 s to 33 s (spin-polarised, charged cell) on 4 vCPUs (Intel Xeon), summing to 1.9 min.", "Our DFT code, r²SCAN+rVV10 single point with band energies, 2 runs (6 atoms, 169 k-points): 4 s (bands at 4 k-points) and 8 s (bands at 18 k-points) on 4 vCPUs (Intel Xeon).", "Its runs, timed or not, include those on the perfect crystal, and any on an element, but not those behind its hull of competing phases."]}}